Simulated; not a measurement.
{"formula": "Ba8PdGa2", "space_group": "C2/m", "property": "electric field gradients and quadrupole couplings", "method": {"name": "r²SCAN+rVV10", "program": "our DFT code", "known_error": "These runs use our DFT code's usual PAW data, as the ground state did."}, "notes": ["The gradients are for atoms at rest. Vzz is the tensor's principal value of largest size. A coupling is the size of eQVzz/h, for the isotope's tabulated quadrupole moment Q (Stone, IAEA, INDC(NDS)-0833, 2021). A site's number counts its element's sites in the structure's order.", "The remaining notes are on the crystal's structure and ground state.", "r²SCAN+rVV10 can give a metal moments that are too large, or that the real one lacks, and can choose the wrong order."], "caution": "Some of these results are doubtful; see the notes after them.", "values": {"sites": {"Ba1": {"Vzz_1e21_V_per_m2": 6.87, "asymmetry": 0.08, "isotope": "137Ba", "quadrupole_coupling_size_MHz": 39.2, "highest_NQR_line_MHz": 19.6}, "Ba2": {"Vzz_1e21_V_per_m2": 4.37, "asymmetry": 0.38, "isotope": "137Ba", "quadrupole_coupling_size_MHz": 24.9, "highest_NQR_line_MHz": 12.8}, "Ba3": {"Vzz_1e21_V_per_m2": 6.14, "asymmetry": 0.74, "isotope": "137Ba", "quadrupole_coupling_size_MHz": 35.0, "highest_NQR_line_MHz": 19.0}, "Ba4": {"Vzz_1e21_V_per_m2": -2.45, "asymmetry": 0.28, "isotope": "137Ba", "quadrupole_coupling_size_MHz": 14.0, "highest_NQR_line_MHz": 7.09}, "Pd": {"Vzz_1e21_V_per_m2": -3.16, "asymmetry": 0.28, "isotope": "105Pd", "quadrupole_coupling_size_MHz": 50.4, "highest_NQR_line_MHz": 14.9}, "Ga": {"Vzz_1e21_V_per_m2": 2.58, "asymmetry": 0.45, "Vzz_axis": "along b", "isotope": "69Ga", "quadrupole_coupling_size_MHz": 10.7, "highest_NQR_line_MHz": 5.52}}}, "structure": {"cell": {"a": 26.002, "b": 4.503, "c": 9.139, "beta": 90.74}, "sites": [["Ba", "4i", 0.1171, 0, 0.5213], ["Ba", "4i", 0.1214, 0, 0.9941], ["Ba", "4i", 0.2499, 0, 0.2611], ["Ba", "4i", 0.4862, 0, 0.7638], ["Pd", "2a", 0, 0, 0], ["Ga", "4i", 0.3482, 0, 0.7349]], "relaxed_in": "r²SCAN+rVV10", "starting_structure": "a calculated one from the Alexandria database"}, "ground_state": {"method": "r²SCAN+rVV10", "program": "our DFT code", "energy_above_hull_meV_per_atom": 38, "magnetic_order": "ferrimagnetic", "kind_of_order_is_decided_in_this_method": false}, "notes_on_the_results": {"notes": ["By Löwdin's projections in our DFT code, Ga's p orbital along the axis of Vzz holds 0.67 electrons, and the two across it 0.82 each on average. These counts move charge from anions to cations, so they compare only between sites with like neighbours, and to about 0.03 electron. In our tests an imbalance of under 0.2 electron followed the gradient poorly.", "The gradient at Pd is what is left of large parts that cancel. In our repeats of gradients over 0.3 × 10²¹ V/m² that passed our other checks, our DFT code's and VASP's sizes differed by over a quarter at 3 of 36 sites of Pd.", "At Ba1, Ba2, Ba3, Ba4 and Pd, a coarser mesh of k-points may change the gradient by up to a quarter, or by 0.04 × 10²¹ V/m² where it is small.", "The gradients are those of the magnetic state, whose order, uneven filling of the orbitals or slight distortion can give a site a gradient or an asymmetry that the structure's symmetry forbids. Where it makes a site's atoms differ, the largest is given. Vzz runs from +1.69 to +2.58 at Ga, from +6.53 to +6.87 at Ba1, from +3.39 to +4.37 at Ba2 and from −2.45 to −2.33 at Ba4. An NQR line leaves out the hyperfine field of that order, which would split it.", "The remaining notes are on the crystal's structure and ground state.", "The magnetic order is undecided, since a rougher run with opposed spins, which are slight within the atomic spheres, ended near or below parallel spins and wasn't followed up.", "In its magnetic order, a distortion shifts atoms by up to 0.02 Å, which is averaged out in the structure that is given."]}, "run_times": {"this_property": ["Our DFT code, r²SCAN+rVV10 single point with electric field gradients (11 atoms, 360 k-points, spin-polarised): 13 min on 16 vCPUs (Intel Xeon).", "Our DFT code, r²SCAN+rVV10 single point with electric field gradients on a coarser k-mesh as a check (11 atoms, 225 k-points, spin-polarised): 4.3 min on 16 vCPUs (Intel Xeon).", "Our DFT code, r²SCAN+rVV10 single point, 2 runs (11 atoms, 288 k-points, spin-polarised): 12 to 19 min each on 16 vCPUs (AMD EPYC).", "Together these used 13 vCPU-hours."]}}